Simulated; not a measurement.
{"formula": "ScTi5Ga6", "space_group": "C2/m", "property": "electric field gradients and quadrupole couplings", "method": {"name": "r²SCAN", "program": "dft", "known_error": "In our tests on 74 crystals, none a known magnet or with a U, 83 quadrupole couplings lay typically 10% from the measured ones, but small ones can be far off, and in four salts with nearly degenerate d orbitals Fe's Mössbauer splittings were mostly 1.6 to 3 times too large."}, "notes": ["The gradients are for atoms at rest. Vzz is the tensor's principal value of largest size. A coupling is the size of eQVzz/h, for the isotope's tabulated quadrupole moment Q (Stone, IAEA, INDC(NDS)-0833, 2021). A site's number counts its element's sites in the structure's order.", "The gradients are those of the magnetic state, whose order, uneven filling of the orbitals or slight distortion can give a site a gradient or an asymmetry that the structure's symmetry forbids. Where it makes a site's atoms differ, the largest is given. An NQR line leaves out the hyperfine field of that order, which would split it.", "The remaining notes are on the crystal's structure and ground state.", "r²SCAN can give a metal moments that are too large, or that the real one lacks, and can choose the wrong order."], "caution": "Some of these results are doubtful; see the notes after them.", "structure": {"cell": {"a": 13.853, "b": 5.666, "c": 4.885, "beta": 90.41}, "sites": [["Sc", "2a", 0, 0, 0], ["Ti", "2b", 0, 0.5, 0], ["Ti", "4i", 0.1676, 0, 0.6597], ["Ti", "4i", 0.3336, 0, 0.3336], ["Ga", "4h", 0, 0.2578, 0.5], ["Ga", "8j", 0.1694, 0.2539, 0.1651]], "relaxed_in": "r²SCAN", "starting_structure": "a calculated one from the Alexandria database"}, "values": {"sites": {"Sc": {"Vzz_1e21_V_per_m2": 0.78, "asymmetry": 0.03, "isotope": "45Sc", "quadrupole_coupling_size_MHz": 4.16, "highest_NQR_line_MHz": 0.892}, "Ti1": {"Vzz_1e21_V_per_m2": -2.2, "asymmetry": 0.26, "isotope": "49Ti", "quadrupole_coupling_size_MHz": 13.1, "highest_NQR_line_MHz": 2.79}, "Ti2": {"Vzz_1e21_V_per_m2": 2.04, "asymmetry": 0.79, "isotope": "49Ti", "quadrupole_coupling_size_MHz": 12.2, "highest_NQR_line_MHz": 2.44}, "Ti3": {"Vzz_1e21_V_per_m2": 3.52, "asymmetry": 0.1, "isotope": "49Ti", "quadrupole_coupling_size_MHz": 21.0, "highest_NQR_line_MHz": 4.51}, "Ga1": {"Vzz_1e21_V_per_m2": -9.01, "asymmetry": 0.05, "Vzz_axis": "at 90° to its shortest bond (to Ga)", "isotope": "69Ga", "quadrupole_coupling_size_MHz": 37.3, "highest_NQR_line_MHz": 18.6}, "Ga2": {"Vzz_1e21_V_per_m2": -8.59, "asymmetry": 0.04, "Vzz_axis": "at 90° to its shortest bond (to Ga)", "isotope": "69Ga", "quadrupole_coupling_size_MHz": 35.5, "highest_NQR_line_MHz": 17.8}}}, "ground_state": {"method": "r²SCAN", "program": "dft", "energy_above_hull_meV_per_atom": 29, "magnetic_order": "ferromagnetic", "kind_of_order_is_decided_in_this_method": false}, "notes_on_the_results": {"notes": ["By Löwdin's projections, Ga1's p orbital along the axis of Vzz holds 1.02 electrons, and the two across it 0.76 each on average; Ga2's p orbital along the axis of Vzz holds 1.01 electrons, and the two across it 0.76 each on average. These counts move charge from anions to cations, so they compare only between sites with like neighbours, and to about 0.03 electron. In our tests such counts followed large changes of a gradient, but not always those of about 10%.", "At Sc, Ti1, Ti2 and Ti3, a coarser mesh of k-points may change the gradient by up to a quarter, or by 0.04 × 10²¹ V/m² where it is small.", "The remaining notes are on the crystal's structure and ground state.", "The magnetic order is undecided, since the lowest states are too close to rank with confidence."]}, "run_times": {"this_property": ["r²SCAN single point with electric field gradients, 2 runs (12 atoms, spin-polarised): 68 s (480 k-points) and 2.3 min (1,008 k-points) on 16 vCPUs (AMD EPYC).", "r²SCAN single point (12 atoms, 480 k-points, spin-polarised): 76 s on 16 vCPUs (AMD EPYC).", "Together these used 75 vCPU-minutes."]}}